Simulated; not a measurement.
{"formula": "NaCaBiBr6", "space_group": "P-31c", "property": "spin–orbit splittings at the band edges", "method": {"name": "r²SCAN with spin–orbit coupling", "program": "dft", "known_error": "In our tests on 11 semiconductors with no atom heavier than tellurium, r²SCAN's split-off energies were typically 5% under the measured ones (in Carrier and Wei, arXiv:cond-mat/0403409), while its gaps are usually too narrow, and its spin splittings have had only one test against measurement (Sakano et al., arXiv:1205.3005)."}, "notes": ["The bands, and so the gap, were made self-consistent with spin–orbit coupling, with no atom moved.", "The crystal has an inversion, which with time reversal keeps every level twofold, so no band's spins are split.", "Coordinates of k are in the reciprocal axes of the conventional cell.", "The remaining notes are on the crystal's structure and ground state.", "Without spin–orbit coupling, the gap in r²SCAN+rVV10 of a compound of Pb, Bi or Po can be far wider than the real one, as it is in PbTe and Bi₂Te₃.", "With spin–orbit coupling a gap in r²SCAN+rVV10 is usually too narrow, so it needn't be nearer the real one than the gap without."], "structure": {"cell": {"a": 7.246, "c": 12.865}, "sites": [["Na", "2b", 0, 0, 0], ["Ca", "2c", "1/3", "2/3", 0.25], ["Bi", "2d", "2/3", "1/3", 0.25], ["Br", "12i", 0.0012, 0.3466, 0.6238]], "relaxed_in": "r²SCAN+rVV10", "starting_structure": "a calculated one from the Alexandria database"}, "values": {"r²SCAN_gap_without_the_coupling_eV": 4.04, "r²SCAN_gap_with_the_coupling_eV": 2.9, "valence_top_at": "near k = (0.29, −0.12, 0.17)", "conduction_bottom_at": "Γ", "valence_spin_splitting_meV": 0, "valence_spin_splitting_coefficient_α_eV_Å": 0, "conduction_spin_splitting_meV": 0, "conduction_spin_splitting_coefficient_α_eV_Å": 0}, "ground_state": {"method": "r²SCAN+rVV10", "program": "dft", "energy_above_hull_meV_per_atom": 7, "magnetic_order": "none"}, "notes_on_the_results": {"notes": ["Without the coupling, neither edge is a threefold level that lies clear of the other bands, so no split-off energy is given."]}, "run_times": {"this_property": ["r²SCAN single point, 2 runs (18 atoms): 11 s (32 k-points) and 19 s (75 k-points) on 4 vCPUs (Intel Xeon).", "r²SCAN single point with band energies, 2 runs (18 atoms, 32 k-points): 6 s (bands at 19 k-points) and 10 s (bands at 26 k-points) on 16 vCPUs (Intel Xeon).", "r²SCAN single point with band energies (18 atoms, 32 k-points, bands at 12 k-points): 21 s on 4 vCPUs (Intel Xeon).", "r²SCAN+SOC single point with band energies (18 atoms, 32 k-points, with a search for the band edges over many further k-points): 23 s on 16 vCPUs (Intel Xeon).", "Together these used 14 vCPU-minutes."]}}